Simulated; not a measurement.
{"property": "capture of carriers at a defect's level", "host": "monoclinic ZrO₂", "formula": "ZrO2", "space_group": "P2_1/c", "defect": "Ag on a site of Zr", "symbol": "Ag_Zr", "level": "(+1/0)", "series": ["Capture at the levels of Ag_Zr in monoclinic ZrO₂", "Capture at the (+1/0) level of Ag_Zr in monoclinic ZrO₂, alone and with a neighbouring defect", "Capture at the (+1/0) level of defects on a site of Zr in monoclinic ZrO₂", "Capture at the (+1/0) level of Ag on a cation's site, in several hosts"], "method": "Every value is calculated by DFT, and not measured, in our plane-wave PAW DFT code. Each is under its method's name: the screened hybrid HSE06; DD-r²SCAN, which is r²SCAN with a share of 1/ε∞ = 0.206 of unscreened exact exchange; the middle-range hybrid HISS; or plain r²SCAN, whose gap is too narrow. The cell has 144 sites, on r²SCAN's lattice, with one mean-value k-point and smooth cutoffs centred on 510 eV (HSE06 and HISS) and 540 eV (DD-r²SCAN and r²SCAN). Each charge's start came from a search of many sites, shapes and spins in r²SCAN and HSE06. HSE06 relaxed those starts. To find two states that a downhill path joins, one charge's structure is then given the other charge and relaxed. Each method relaxed both states at those spins, and followed each along the line through the minima, with closed shells kept unpolarised. Lower electronic states were searched for at both minima's structures, and not at the other points. The points take a looser SCF tolerance than the default, which moved a test's energy by under 0.2 meV. Where the carrier leaves its orbital on the defect, the difference of the two curves is extended as a straight line. Levels have Kumagai and Oba's correction (Phys. Rev. B 89, 195205), and count from that method's own band edges. The ions beyond the cell are added, as a second vibration that a point charge displaces, to the relaxation energies, Huang–Rhys factors, light, barriers and cross-sections. Cross-sections follow Alkauskas, Yan and Van de Walle (Phys. Rev. B 90, 075202), on each method's anharmonic curves. All take HSE06's electron–phonon coupling with the bands within 26 meV of the edge, uncorrected for the cell's charge, and a point charge's Sommerfeld factor at HSE06's harmonic mean mass. That analysis is by our own code. There is no spin–orbit coupling, dispersion term, vibrational entropy or narrowing of the gap by vibrations.", "lab_check": {"result": "This kind missed most of the marks that were set before it was compared with measurements. Only its levels passed. The figures are HSE06's, mostly for Si, Ge and GaN, and no gate oxide or silicon nitride was checked.", "levels": "Passed in HSE06 and DD-r²SCAN, and missed in the other two. 55 of 57 were found, and missed by 0.13 eV on average (10% of the gap), and by up to 0.67. DD-r²SCAN's missed by 0.13, HISS's by 0.18 and r²SCAN's by 0.28. Differences within a host missed by 0.14 eV, which is 90% of their mean size, though those over 0.2 eV had the right sign in 93% of pairs. The only three in oxides (Ga₂O₃ and ZnO) were all about 0.4 eV too shallow (34 to 71% of their depth). HSE06's gaps of GaN and AlN are 8% too narrow, and the other hybrids' 5 to 16% too wide. Oxides' gaps may be further off.", "relaxation_energies": "Missed. 20 were too large by 0.17 eV on average (53% of the measured mean), as an offset and not a factor, and the other hybrids' were larger still. In GaN about 0.07 eV of that comes from how the measured ones are defined. Changes within a host were good to 28%, and those over 0.1 eV had the right sign in 96% of pairs. Ten phonon energies were 37% too low, largely as they leave out the ions beyond the cell.", "light": "Missed. All 16 energies were too low, by 0.45 eV on average (17%; DD-r²SCAN's missed by 12% and HISS's by 11%) and by up to 1.3 in ZnO, though changes over 0.2 eV within a host all had the right sign. Ten widths in GaN were within 11% on average, but their order was unreliable.", "cross_sections": "Missed badly. 30 of 44 got a value. The 16 that release under three times their relaxation energy were off by a median factor of 10, and by up to 10⁵. The other 14 were off by a median factor of about 6,000, and by up to 10¹⁰ or more, nearly all too low, as were all 7 at attractive centres.", "barriers": "Missed. The cross-sections' own had a value for only 11, which missed by 0.02 eV on average, or as much as their size. Of the 16 classical barriers on the curves, 8 were under 0.1 eV, and the rest were 0.12 to 2.3 eV. So a high barrier or a small cross-section here doesn't show that the real capture is slow."}, "known_error": "A random sample, of 69 levels of 25 defects, was repeated in HSE06 in a cell about twice as large, at one k-point. In gaps over 2 eV the levels moved by 0.3% of the gap on average, the relaxation energies by 1.5% of their mean and the barriers by 5% of theirs. In narrower gaps those were 1.3%, 7% and 27%, the last mostly in a few cases. Cross-sections typically moved under twofold, but at worst by over 10⁵ (in Ge). By the later, fuller set of those repeats, about one in nine distances between the minima, and one in seven Huang–Rhys factors, moved by 10% or more. Searching 26 crossings in all coordinates changed their barriers by about 20% of their mean, and lowered 5 by over 0.1 eV. In a small cell, VASP's HSE06 repeated 172 sums of the two relaxation energies to 0.3% of their mean in the wider gaps, and to 0.5% in the narrower. In one more it ended in another electronic state, and was 55% higher. A barrier that rests on an extended curve is rough. Searching 47 defects again, with three times the random moves, found a state that was over 0.1 eV lower at 5 of their 154 stable charges (3%), all in oxides.", "definitions": "Q is the mass-weighted distance along the straight line from the higher charge's minimum (x = 0) to the lower's (x = 1). A charge's relaxation energy is its energy at the other's structure above its own minimum. Its phonon energy is from the cell's curvature along Q about that minimum, and its Huang–Rhys factor counts the phonons in its relaxation. A barrier on the curves is the least classical energy at which the two states meet, with the carrier at its band's edge. Tunnelling or a crossing off the line can make a real activation energy far lower, and a repulsive centre's field adds to it. Marcus's is (released − λ)²/4λ, for the mean relaxation energy λ, where the two are within twofold. A capture is inverted if it releases more than the final charge's relaxation energy. Light's energies are vertical ones, between the level and that band's edge. They're given where they lie in the gap and both charges keep the carrier on the defect, and don't show that it glows. A width is at half height, for a Gaussian. It takes one vibration along the line for all those in the cell, and so is narrower than they would give wherever soft and stiff ones both take part. A cross-section is for direct capture by many phonons alone, into one final structure, and is the coefficient over √(3kT/m), with the density-of-states mass. It leaves out capture through excited or hydrogen-like states, other vibrations, Auger capture and light, so a real one can be far larger. The carrier is taken to be in its band, though many oxides trap holes by themselves. A host's atom between the sites, with an empty site beside it, has sometimes just swung aside by about 1 Å, with its bonds whole. A small v is a vacancy.", "notes_with_values_in_HSE06_unless_they_name_another_method": ["In this host HSE06 traps a hole with no defect, about 0.18 eV from its band's edge. So a defect binds one only by as much as its level is deeper than that.", "Some of these results are doubtful; see the notes after them."], "band_gap_eV": {"HSE06": 5.29, "DD-r²SCAN": 6.01, "HISS": 6.14, "r²SCAN": 4.15}, "level_above_valence_band_eV": {"HSE06": 1.7, "DD-r²SCAN": 1.82, "HISS": 2.17, "r²SCAN": 0.71}, "distance_between_the_minima_u½Å": {"HSE06": 3.82, "DD-r²SCAN": 4.09, "HISS": 4.24, "r²SCAN": 3.73}, "longest_move_of_an_atom_Å": {"HSE06": 0.65, "DD-r²SCAN": 0.7, "HISS": 0.72, "r²SCAN": 0.65}, "part_of_each_relaxation_energy_from_ions_beyond_the_cell_eV": 0.27, "states": [{"charge": 1, "net_spin_μB": 0, "structure_in_HSE06": "One Ag lies 0.71 Å from a 7-fold site of Zr, with 4 O at 1.93 to 2.01 Å. Of the host's other atoms, these have drawn together: O–O from 2.80 to 1.44 Å.", "relaxation_is_a_rough_one_from_an_extended_curve_in": "HSE06, DD-r²SCAN, HISS and r²SCAN", "relaxation_energy_eV": {"HSE06": 4.39, "DD-r²SCAN": 3.01, "HISS": 4.36, "r²SCAN": 2.99}, "phonon_energy_meV": {"HSE06": 88, "DD-r²SCAN": 87, "HISS": 95, "r²SCAN": 80}, "Huang_Rhys_factor": {"HSE06": 50.0, "DD-r²SCAN": 35.0, "HISS": 46.0, "r²SCAN": 37.0}}, {"charge": 0, "net_spin_μB": 1, "structure_in_HSE06": "One Ag lies 0.73 Å from a 7-fold site of Zr, with 4 O at 1.94 to 2.01 Å.", "relaxation_energy_eV": {"HSE06": 1.3, "DD-r²SCAN": 1.47, "HISS": 1.34, "r²SCAN": 1.62}, "phonon_energy_meV": {"HSE06": 30, "DD-r²SCAN": 30, "HISS": 32, "r²SCAN": 29}, "Huang_Rhys_factor": {"HSE06": 37.0, "DD-r²SCAN": 43.0, "HISS": 37.0, "r²SCAN": 49.0}}], "electron_capture": {"reaction": "Ag_Zr(+1) + e⁻ → Ag_Zr(0)", "centre": "attractive", "energy_released_eV": {"HSE06": 3.59, "DD-r²SCAN": 4.19, "HISS": 3.97, "r²SCAN": 3.44}, "barrier_rests_on_an_extended_curve_in": "HSE06, DD-r²SCAN, HISS and r²SCAN", "barrier_on_the_curves_eV": {"HSE06": 0.0, "DD-r²SCAN": "0.0 to 0.8, by where the extension begins", "HISS": "0.0 to 0.4, by where the extension begins"}, "Marcus's_barrier_eV": {"r²SCAN": 0.14}, "emitted_light_eV": {"HSE06": 2.29, "DD-r²SCAN": 2.71, "HISS": 2.62, "r²SCAN": 1.82}, "no_cross_section": "No usable electron–phonon coupling was obtained."}, "hole_capture": {"reaction": "Ag_Zr(0) + h⁺ → Ag_Zr(+1)", "centre": "neutral", "energy_released_eV": {"HSE06": 1.7, "DD-r²SCAN": 1.82, "HISS": 2.17, "r²SCAN": 0.71}, "barrier_rests_on_an_extended_curve_in": "HSE06 and r²SCAN", "Marcus's_barrier_eV": {"r²SCAN": 0.28}, "absorbed_light_that_frees_the_carrier_eV": {"HSE06": 3.0, "DD-r²SCAN": 3.3, "HISS": 3.51, "r²SCAN": 2.33}, "no_cross_section": "No usable electron–phonon coupling was obtained."}, "agreement_between_methods": {"the_level_lies": {"in the gap's lower half": "HSE06, DD-r²SCAN, HISS and r²SCAN"}, "the_lower_barrier_on_the_curves_is": {"the electron's": "HSE06 and r²SCAN"}, "the_electron's_capture_is": {"inverted": "HSE06, DD-r²SCAN, HISS and r²SCAN"}, "the_hole's_capture_is": {"not inverted": "HSE06, DD-r²SCAN, HISS and r²SCAN"}, "range_of_λ_among_the_hybrids_as_percent_of_its_mean": 23}, "atoms_in_HSE06": {"orbital_that_takes_the_carrier": "By Löwdin's projections at x = 0.5 and one k-point, which can make like atoms differ, it has 47% on O5 (mostly p) and 37% on O6 (mostly p), and 9% on the half of the atoms that is furthest from the defect.", "bonds_and_near_distances_that_change_most_Å_from_+1_to_0": ["O6–O5 1.443 → 2.367", "Zr2–O5 2.955 → 3.451", "Zr2–O6 2.246 → 2.077", "O6–Zr3 2.230 → 2.078", "O5–Zr1 2.270 → 2.122", "Zr2–O7 2.151 → 2.263"], "columns": "atom | place at x = 0, in Å from the defect's middle | move to x = 1, in Å | moments at x = 0 and 1, in μB | Bader charges likewise", "nearest_atoms": ["Ag1 | 0.00 0.00 0.00 | -0.01 0.01 0.01 | 0.00 0.01 | 1.28 1.29", "O1 | -0.85 -1.73 -0.10 | -0.02 0.01 0.05 | 0.00 0.01 | -1.15 -1.15", "O2 | -1.45 0.93 -0.98 | -0.03 0.02 0.06 | 0.00 0.02 | -1.18 -1.17", "O3 | 0.99 1.54 0.77 | 0.00 0.00 0.00 | 0.00 0.00 | -1.23 -1.23", "O4 | 1.37 -1.06 1.02 | 0.00 0.00 0.00 | 0.00 0.00 | -1.21 -1.21", "O5 | -0.35 -0.68 -3.54 | -0.06 0.00 0.64 | 0.00 0.74 | -0.70 -0.84", "Zr1 | -2.23 0.41 -2.91 | 0.01 0.00 0.04 | 0.00 0.01 | 2.74 2.73", "O6 | -0.28 -1.25 -4.87 | 0.19 -0.26 -0.23 | 0.00 0.17 | -0.76 -1.26", "Zr2 | 1.23 0.03 -5.94 | -0.07 -0.08 0.03 | 0.00 0.00 | 2.74 2.74", "Zr3 | -1.86 -2.71 -5.45 | 0.10 0.03 -0.01 | 0.00 0.00 | 2.72 2.73", "O7 | 2.26 1.48 -7.14 | 0.00 0.01 0.00 | 0.00 0.00 | -1.39 -1.39", "O8 | 0.31 -0.86 -7.63 | 0.06 0.09 -0.14 | 0.00 0.01 | -1.35 -1.34"]}, "curves_in_HSE06": {"columns": "x | Q in u½Å | the cell's energy in eV above its own minimum, of Ag_Zr(+1) | of Ag_Zr(0). Brackets mark a point that the curve leaves out, as one charge's electrons are changing their state there or before it, and a dash one that wasn't obtained.", "points": ["-0.34 | -1.32 | 2.660 | (3.695)", "-0.27 | -1.04 | 1.448 | (2.481)", "-0.19 | -0.74 | 0.632 | (1.663)", "-0.13 | -0.50 | 0.255 | (1.285)", "0.00 | 0.00 | 0.000 | (1.027)", "0.17 | 0.64 | 0.264 | (1.281)", "0.33 | 1.27 | 0.826 | 1.210", "0.50 | 1.91 | 1.449 | 0.558", "0.67 | 2.55 | (1.976) | 0.207", "0.83 | 3.19 | (2.320) | 0.045", "1.00 | 3.82 | (2.513) | 0.000", "1.29 | 4.92 | (2.713) | 0.118", "1.64 | 6.28 | (3.145) | 0.632", "1.94 | 7.41 | – | 1.419", "2.24 | 8.57 | – | 2.586"]}, "host_crystal": {"primitive_cell_Å": ["5.1534 0.0000 -0.0098", "0.0000 5.2249 0.0000", "-0.8617 0.0000 5.2606"], "supercell_matrix": [[-1, -2, -1], [1, -2, 1], [-2, 1, 1]], "nearest_image_Å": 12.5, "means_over_directions_in_r²SCAN": {"optical_permittivity": 4.86, "static_permittivity": 20.1, "mean_longitudinal_optical_phonon_meV": 87}, "masses_of_one_band_and_valley_in_HSE06": {"electron": {"density_of_states": 3.1, "harmonic_mean": 1.4}, "hole": {"density_of_states": 3.3, "harmonic_mean": 2.6}}}, "notes_on_the_results": {"notes_with_values_in_HSE06_unless_they_name_another_method": ["The search for starts, in HSE06 or r²SCAN, met a state well under its own lowest Ag_Zr(+1), at this charge or another, in which the host had rearranged further or another defect had formed. That state wasn't taken as a start.", "In the search for starts Ag_Zr(+1) had another spin within 0.1 eV, so its spin is undecided.", "Ag_Zr(0) is never the lowest charge (a negative U), by at least 0.31 eV: +1 and -1 are equal at 1.39 eV from the valence band's edge.", "The search for starts, in HSE06 or r²SCAN, met a state a little under its own lowest Ag_Zr(0), at this charge or another, in which the host had rearranged further or another defect had formed. That state wasn't taken as a start.", "In HSE06, DD-r²SCAN, HISS and r²SCAN the carrier changes its orbital on the defect between the minima. The curves keep to one orbital, so barriers beyond that change are less sure.", "In HSE06, DD-r²SCAN, HISS and r²SCAN an atom moves by over 0.6 Å, so one straight vibration describes the change only roughly."]}, "run_times": ["HSE06 relaxation and search for lower electronic states in our DFT code, 3 runs (144 atoms): 29 to 37 s each on one H100.", "HSE06 in our DFT code: both charges' relaxations, the points of both curves, and the searches for lower electronic states (144 atoms): 243 s on one H100.", "HSE06 relaxation of the perfect supercell, and band edges in the primitive cell, in our DFT code (144 atoms): 16 s on one H200.", "HSE06 electron–phonon couplings with the band edges in our DFT code (144 atoms): 56 s on one H100.", "DD-r²SCAN in our DFT code: both charges' relaxations, the points of both curves, and the searches for lower electronic states (144 atoms): 290 s on one H100.", "DD-r²SCAN relaxation of the perfect supercell, and band edges in the primitive cell, in our DFT code (144 atoms): 24 s on one H200.", "HISS in our DFT code: both charges' relaxations, the points of both curves, and the searches for lower electronic states (144 atoms): 309 s on one H100.", "HISS relaxation of the perfect supercell, and band edges in the primitive cell, in our DFT code (144 atoms): 33 s on one H200.", "r²SCAN in our DFT code: both charges' relaxations, the points of both curves, and the searches for lower electronic states (144 atoms): 926 s on 32 vCPUs (AMD EPYC 9755).", "r²SCAN relaxation of the perfect supercell, and band edges in the primitive cell, in our DFT code (144 atoms): 12 s on 32 vCPUs (AMD EPYC)."]}